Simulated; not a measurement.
{"formula": "NaSbO2", "space_group": "C2/c", "property": "refractive index and optical absorption", "method": {"name": "r²SCAN by independent particles, moved to HSE06's gap, without excitons, local fields, phonons or spin–orbit coupling", "program": "dft", "known_error": "In our tests on 54 crystals with direct gaps over 1.2 eV, it missed the refractive index measured below the gap by 3% on average, while Abbe numbers were about a quarter too high, and absorption near the edge was often only half the measured."}, "notes": ["If p, d or f levels of Sb form a band edge, spin–orbit coupling mixes them, which can brighten a weak or forbidden transition, though not one that parity forbids, and can shrink the spread between polarisations.", "The onsets share the error of HSE06's gap. In our tests on 31 oxides and halides of Zn, Cd, Ga, In, Ge, Sn or Sb, HSE06's gap was nearly always narrower than the measured one, by 0.55 eV on average.", "Coordinates of k are in the reciprocal axes of the conventional cell.", "The remaining notes are on the crystal's structure and ground state.", "The gap in r²SCAN is typically 20 to 30% too narrow, by our tests."], "caution": "The crystal's structure or ground state is in some doubt; see the notes after the results.", "values": {"refractive_index_at_long_wavelengths": 2.04, "electronic_permittivity": 4.16, "refractive_index_at_589_nm": 2.14, "refractive_index_at_589_nm_by_polarisation": {"along b": 2.0, "at 24° from a": 2.17, "at 62° from c": 2.24}, "birefringence_at_long_wavelengths": 0.177, "birefringence_at_589_nm": 0.235, "abbe_number": null, "onset_of_direct_absorption_at_1_per_μm_eV": 2.74, "onset_above_band_gap_eV": 0.41, "onset_of_direct_absorption_at_10_per_μm_eV": 3.96, "direct_absorption_at_589_nm_per_μm": 0, "efficiency_of_an_ideal_solar_cell_0.5_μm_thick_by_direct_absorption_percent": 8.3}, "structure": {"cell": {"a": 7.509, "b": 7.605, "c": 5.545, "beta": 128.62}, "sites": [["Na", "4e", 0, 0.1189, 0.25], ["Sb", "4e", 0, 0.6105, 0.25], ["O", "8f", 0.2003, 0.4445, 0.2457]], "relaxed_in": "r²SCAN", "starting_structure": "a calculated one from the Open Quantum Materials Database"}, "ground_state": {"method": "r²SCAN", "program": "dft", "energy_above_hull_meV_per_atom": 13, "magnetic_order": "none"}, "notes_on_the_results": {"notes": ["Every transition is moved up by 0.56 eV, which makes the least direct gap 2.38 eV, as in HSE06. The band gap in HSE06 is 2.33 eV, and without phonons nothing is absorbed between the two.", "The transition across r²SCAN's least direct gap, at the zone-boundary point k = (0, 1, 0), is forbidden or nearly so: its Kane energy 2|p|²/m is under 0.01 eV. The first transition at that point whose mean Kane energy is 1 eV or more lies 0.78 eV higher.", "Direct absorption that is under 1 per μm, but can still matter in a thick piece, begins at the least direct gap of 2.38 eV.", "Some polarisation reaches 1 per μm at 2.51 eV, and at 3.51 eV all of them do, a spread of 1.00 eV. The first polarisation lies perpendicular to the bc plane and the last at 11° from c, 78° apart.", "Up to 9 eV, the mean ε₂, smoothed by 0.1 eV, has peaks of 3.7 at 4.7 eV, 4.1 at 5.6 eV and 5.2 at 6.7 eV.", "The mean index rises by 0.1014 from 656 to 486 nm, for an Abbe number of 11.2, which doesn't count, since the crystal absorbs at or near those wavelengths.", "Sunlight (AM1.5G) offers 8.5 mA/cm² above the band gap of 2.33 eV, of which a film 500 nm thick on a mirror, with no reflection at its front, absorbs 4.5 by direct transitions. With only the radiative loss of a perfect absorber with that gap, a film's efficiency would be 8.3%.", "The remaining notes are on the crystal's structure and ground state.", "Learned potentials relaxed some other structures of this formula and put them higher, and DFT didn't calculate them, so one may still be lower."]}, "run_times": {"this_property": ["HSE06 single point with band energies (8 atoms, 75 k-points, bands at 2 k-points): 14 s on 16 vCPUs (Intel Xeon).", "r²SCAN single point with independent-particle optics (8 atoms, 144 k-points, 36-point k-mesh for the optics, 63 bands, k·p interpolation between the k-points): 25 s on 4 vCPUs (AMD EPYC).", "r²SCAN single point with independent-particle optics (8 atoms, 144 k-points, 1 k-point for the optics, 13 empty bands): 9 s on 4 vCPUs (AMD EPYC).", "Together these used 6.0 vCPU-minutes."]}}